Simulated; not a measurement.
{"fragment": "CH3CH2I", "formula": "C2H5I", "covered_by": "I*, 5 in the cell, or 4.9 a nm²", "face": "Ru(0001)", "about": "Part of a network of reactions for the thermal atomic layer deposition of Ru on itself. The slab was cut from the crystal at rev-vdW-DF2's lattice (a = 2.711, c = 4.276 Å), and is 6.4 Å thick, with its lowest 50% of atoms held. In rev-vdW-DF2's tests of this slab with Cl, CO and an adatom, a finer k-mesh than the energies' moved an energy of adsorption by up to 0.01 eV (0.5%), a wider cell (where the site was the same) by 0.01 eV (0.6%), and more held layers by 0.07 eV (3.3%), where the percentages are of those energies' mean size.", "method": "Plane-wave PAW DFT in our DFT code. rev-vdW-DF2 made the structures and vibrations, from starts that learned potentials proposed, and r²SCAN+rVV10, optB88-vdW and RPBE are single points on those structures. optB88-vdW is close kin to rev-vdW-DF2, so their agreement shows little. RPBE has no dispersion, so it binds large fragments too weakly, to the slab and to each other. A star marks what is adsorbed. Energies are electronic, with no zero-point energy unless they say so. PET-MAD ran with D3 dispersion. The slab is Ru64, with its lowest 32 atoms held, in a cell of 1.02 nm² by 27.5 Å, with a dipole correction. Its k-mesh is 2×2 shifted for structures and 3×3 shifted for energies, which are extrapolated from a Gaussian smearing of 0.2 eV. Each energy had a search for lower electronic states. rev-vdW-DF2's also tested for a magnet, and the other methods have spin only where it found one. In a bond or a structure the slab's atoms are marked (s) and the layer's (l), and z is from the slab's highest atom under the layer alone. Atoms count as bonded within 1.22 times the sum of their covalent radii plus 0.1 Å, and hollows of different stacking aren't told apart. Wavenumbers are with the slab held still, so by the reduced mass the stretch of a bond to one of its atoms is too low, by up to about half where that atom is much the lighter. The layer is held still too, so the stretch of a heavy atom's bond to one of its light atoms can be several times too low. The layer's copies are spectators, and whatever the equation names is added to them. Every structure has that same count, which stay whole on the slab but are arranged anew, and its energy is taken against the layer alone, as its own search arranged it, which needn't be the lowest way. What is added can squeeze the spectators into the rest of a small cell, which can cost more than on a wide face at this coverage. Only a metal atom that is added, bare or in a complex, may bond to spectators, and not if one of its ligands is their like. Any other bond to one counts as another species, and so as another step. Whether such a layer would form, or last at a process's temperature, isn't tested here.", "the_layer_alone_in_rev-vdW-DF2": {"copies_by_their_bonds": {"I to 3 Ru": 4, "I to 2 Ru": 1}}, "known_errors": ["Against 9 binding energies of H, O and small molecules on Ru, Rh and Ir, derived from measurements, the mean absolute error was 0.33 eV (29% of the mean size) in rev-vdW-DF2, 0.49 (43%) in r²SCAN+rVV10, 0.33 (29%) in optB88-vdW and 0.29 (25%) in RPBE. In rev-vdW-DF2, all of them were too strong. RPBE's error is mostly that of NH₃ and two alkanes, which it binds too weakly or not at all. In rev-vdW-DF2, 7 differences between them of over 0.2 eV (0.61 on average) were 25% off, and 100% had the right sign. So rev-vdW-DF2 missed our pass mark (0.2 eV and 25%, with differences under 50% off and 85% right in sign). Trends between faces are barely tested. No measured case had a halogen, a precursor or a large ligand, or was on Mo or a compound.", "That check is of clean faces. Among spectators only two values were checked, water's binding among O on Ru and CO's barrier to burning among O on Rh (with 0.44 of a layer, against the measured 0.5), and the mean absolute error was 0.18 eV (20% of the mean size) in rev-vdW-DF2, 0.33 (37%) in r²SCAN+rVV10, 0.18 (21%) in optB88-vdW and 0.27 (30%) in RPBE. These are too few for a pass.", "A lower arrangement may exist. A fragment that is no step's reactant has seldom had such a start.", "Of 161 random states and tops on covered faces, a search twice as long from another seed found one lower by over 0.1 eV for 29 (18%), by 1.12 eV at most, and only a higher one for 25. It found one for 1 of the 2 that had none.", "In 14 random cases with no spin in the narrower cells, VASP's r²SCAN+rVV10 gave the saddles' heights over their two ends within 0.008 eV of this program's on average (1.0% of their mean size), and 0.04 eV at worst."], "search": "The learned potential PET-MAD relaxed 72 starts, and then 32 changes to the lowest. Another learned potential relaxed the lowest again. DFT relaxed 5 of the proposed structures.", "reaction": "CH3CH2I(g) → CH3CH2I*", "its_energy_eV": {"covered": {"rev-vdW-DF2": -0.72, "r²SCAN+rVV10": -0.88, "optB88-vdW": -0.76, "RPBE": 0.41, "range": "1.29 eV, 186% of their mean size (0.16 eV without RPBE)", "signs": "differ, but only by RPBE's"}, "clean": {"rev-vdW-DF2": -1.43, "r²SCAN+rVV10": -1.64, "optB88-vdW": -1.4, "RPBE": -0.44}}, "rise_from_the_clean_face_eV": {"rev-vdW-DF2": 0.71, "r²SCAN+rVV10": 0.76, "optB88-vdW": 0.63, "RPBE": 0.86, "range": "0.23 eV, 31% of their mean size (0.13 eV without RPBE)", "signs": "agree"}, "in_rev-vdW-DF2": {"bonded": "I to 1 Ru", "bonded_on_the_clean_face": "I to 3 Ru", "bonds_to_the_slab_Å": {"I8–Ru(s)": [2.77]}, "own_bonds_Å": {"C1–H2": 1.1, "C1–H3": 1.1, "C1–H4": 1.1, "C1–C5": 1.51, "C5–H6": 1.1, "C5–H7": 1.09, "C5–I8": 2.22}, "bader_charge_e": 0.09, "bader_charges_e": {"C1": 0.04, "H2": 0.01, "H3": 0.01, "H4": 0.01, "C5": -0.13, "H6": 0.05, "H7": 0.03, "I8": 0.08}, "work_function_eV": {"the_layer_alone": 4.36, "with_it": 3.81}, "wavenumbers_cm-1": "47 62 79 81 86 156 239 241 433 719 927 934 1029 1148 1205 1358 1412 1430 1440 2928 2986 2999 3016 3064", "to_the_nearest_spectators_Å": ["I8–I(l) 3.80", "I8–I(l) 3.83", "I8–I(l) 3.85"], "structure_Å": "C1 0.00 0.00 5.26; H2 -0.85 0.37 5.85; H3 0.55 0.87 4.87; H4 0.67 -0.55 5.94; C5 -0.45 -0.93 4.15; H6 0.36 -1.28 3.50; H7 -1.05 -1.77 4.51; I8 -1.82 0.16 2.78; Ru(s) -1.71 -0.31 0.05; I(l) -4.48 2.82 2.25; I(l) -1.74 -3.62 2.23; I(l) -5.26 -1.50 2.34"}, "run_times": ["a search for a fragment's layers with the learned potential PET-MAD (74 atoms): 681 s on 16 vCPUs (AMD EPYC).", "anneals by molecular dynamics, and relaxations with a learned potential, and not DFT (69 atoms): 105 s on one shared H100.", "relaxations with a learned potential, and not DFT, 2 runs (69 to 77 atoms): 1 to 2 s each on one shared H100.", "rev-vdW-DF2 relaxation of a slab in our DFT code, 9 runs (69 to 77 atoms): 34 to 773 s each on 16 vCPUs (AMD EPYC, Intel Xeon).", "rev-vdW-DF2 single point on a slab in our DFT code, with a search for lower electronic states, 4 runs (69 to 77 atoms): 27 to 944 s each on 16 vCPUs (AMD EPYC, Intel Xeon).", "a search for a fragment's poses with the learned potential PET-MAD (72 atoms): 176 s on 16 vCPUs (AMD EPYC).", "a search for a fragment's poses among spectators with the learned potential PET-MAD (77 atoms): 353 s on 16 vCPUs (Intel Xeon).", "r²SCAN+rVV10 single point on a slab in our DFT code, with a search for lower electronic states, 2 runs (69 to 77 atoms): 209 to 227 s each on 16 vCPUs (Intel Xeon).", "optB88-vdW single point on a slab in our DFT code, with a search for lower electronic states, 2 runs (69 to 77 atoms): 47 to 57 s each on 16 vCPUs (AMD EPYC).", "RPBE single point on a slab in our DFT code, with a search for lower electronic states, 2 runs (69 to 77 atoms): 44 to 54 s each on 16 vCPUs (AMD EPYC, Intel Xeon).", "rev-vdW-DF2 force constants of an adsorbate by finite differences in our DFT code, 2 runs (77 atoms): 501 to 685 s each on 16 vCPUs (AMD EPYC)."]}